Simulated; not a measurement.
{"formula": "La2MgZnSe5", "space_group": "Cmc2_1", "property": "electric field gradients and quadrupole couplings", "method": {"name": "r²SCAN", "program": "dft", "known_error": "In our tests on 74 crystals, 83 quadrupole couplings of various elements lay typically 10% from the measured ones, and within 25% four times in five, though small ones can be far off."}, "notes": ["The gradients are for atoms at rest. Vzz is the tensor's principal value of largest size. A coupling is the size of eQVzz/h, for the isotope's tabulated quadrupole moment Q (Stone, IAEA, INDC(NDS)-0833, 2021). A site's number counts its element's sites in the structure's order.", "The remaining notes are on the crystal's structure and ground state.", "The gap in r²SCAN is typically 20 to 30% too narrow, by our tests."], "caution": "Some of these results are doubtful; see the notes after them.", "structure": {"cell": {"a": 4.119, "b": 17.619, "c": 12.137}, "sites": [["La", "4a", 0, 0.1149, 0], ["La", "4a", 0, 0.1319, 0.3837], ["Mg", "4a", 0, 0.2036, 0.6749], ["Zn", "4a", 0, 0.4423, 0.2339], ["Se", "4a", 0, 0.0483, 0.63], ["Se", "4a", 0, 0.2882, 0.0246], ["Se", "4a", 0, 0.3115, 0.33], ["Se", "4a", 0, 0.3544, 0.6871], ["Se", "4a", 0, 0.4969, 0.9118]], "relaxed_in": "r²SCAN", "starting_structure": "a calculated one from the Alexandria database"}, "values": {"sites": {"La1": {"Vzz_1e21_V_per_m2": 5.12, "asymmetry": 0.97, "isotope": "139La", "quadrupole_coupling_size_MHz": 25.5, "highest_NQR_line_MHz": 4.91}, "La2": {"Vzz_1e21_V_per_m2": -5.21, "asymmetry": 0.18, "Vzz_axis": "along a", "isotope": "139La", "quadrupole_coupling_size_MHz": 26.0, "highest_NQR_line_MHz": 5.55}, "Mg": {"Vzz_1e21_V_per_m2": -0.5, "asymmetry": 0.64, "isotope": "25Mg", "quadrupole_coupling_size_MHz": 2.4, "highest_NQR_line_MHz": 0.673}, "Zn": {"Vzz_1e21_V_per_m2": 5.07, "asymmetry": 0.11, "isotope": "67Zn", "quadrupole_coupling_size_MHz": 14.9, "highest_NQR_line_MHz": 4.47}, "Se1": {"Vzz_1e21_V_per_m2": 9.15, "asymmetry": 0.71}, "Se2": {"Vzz_1e21_V_per_m2": -5.95, "asymmetry": 0.65}, "Se3": {"Vzz_1e21_V_per_m2": 3.4, "asymmetry": 0.89}, "Se4": {"Vzz_1e21_V_per_m2": -4.33, "asymmetry": 0.91}, "Se5": {"Vzz_1e21_V_per_m2": 4.23, "asymmetry": 0.44}}}, "ground_state": {"method": "r²SCAN", "program": "dft", "energy_above_hull_meV_per_atom": 17, "magnetic_order": "none"}, "notes_on_the_results": {"notes": ["Where the asymmetry is near 1, Vzz's sign and axis say little."]}, "run_times": {"this_property": ["r²SCAN single point with electric field gradients (18 atoms, 120 k-points): 19 s on 16 vCPUs (AMD EPYC)."]}}